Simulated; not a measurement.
{"formula": "Ni2Pt5Zn", "space_group": "Pbam", "property": "orbital make-up of the electronic states", "method": {"name": "r²SCAN, with Löwdin's projections of the states", "program": "our DFT code", "known_error": "In our tests on 61 crystals, our DFT code and VASP agreed within 0.05 eV on a centre and 1 point on a share nine times in ten, but another choice of orbitals often changes a share by 10 to 60% of itself, and typically moves a centre by 0.1 eV, or by 0.3 for an early metal's d and 0.7 for a metal's p."}, "notes": ["Our DFT code projects the states on free atoms' orbitals, made orthogonal by Löwdin's method, and our own script averages over energy, so counts and shares are approximate.", "A shell's centre is the mean energy of the middle 80% of its filled states, over all its element's atoms, and its marks are the means around their 10% and 90% points. Its count includes its share of the bonds, so a formally empty shell has one too.", "In our tests against measurement (in arXiv:1505.05245 and arXiv:2007.11150), r²SCAN put the d states of Zn and Cd 1.6 to 3.2 eV too high.", "Energies are from the Fermi level, and states are counted down to −12 eV, or −17 for Zn 3d. A shell may have gaps between its marks, so its centre is a mean and needn't be a level. Weight in a distant band can pull a mark far out, and the centre too.", "Densities of states are of both spins, and are converged to about 5%, except beside narrow peaks and in dips. Those at the Fermi level are averaged over about 0.1 eV, so beside a steep edge they take in its tail.", "The rest of the states lies in shells that aren't named, such as most elements' outer s, or in no orbital, as between the atoms. Most metals' empty p shells aren't projected on, so their neighbours' counts and shares take in part of that weight.", "These states are calculated without spin–orbit coupling, which would split Pt 5d.", "The remaining notes are on the crystal's structure and ground state.", "r²SCAN can give a metal moments that are too large, or that the real one lacks, and can choose the wrong order."], "values": {"filled_shells": {"Ni 3d": {"electrons_per_atom": 8.7, "centre_eV": -2.01, "lower_mark_eV": -4.2, "upper_mark_eV": -0.6}, "Pt 5d": {"electrons_per_atom": 9.1, "centre_eV": -3.47, "lower_mark_eV": -6.0, "upper_mark_eV": -0.9}, "Zn 3d": {"electrons_per_atom": 10.0, "centre_eV": -7.19, "lower_mark_eV": -7.5, "upper_mark_eV": -5.8}}, "states_at_the_fermi_level_per_eV_per_atom": 0.74, "mean_states_per_eV_per_atom_in_ranges_from_the_fermi_level": {"−1.5 to 0 eV": 1.34, "−0.3 to 0 eV": 0.81, "0 to 0.3 eV": 0.74, "0 to 1.5 eV": 0.5}, "shares_at_the_fermi_level_percent": {"Pt 5d": 52, "Ni 3d": 36, "the rest": 12}, "states_at_the_fermi_level_per_eV_per_atom_of_its_element": {"Ni 3d": 1.05, "Pt 5d": 0.61, "Zn 3d": 0.012}}, "structure": {"cell": {"a": 5.389, "b": 10.723, "c": 3.875}, "sites": [["Ni", "4g", 0.2311, 0.1291, 0], ["Pt", "2b", 0, 0, 0.5], ["Pt", "4g", 0.2325, 0.3803, 0], ["Pt", "4h", 0.0248, 0.7431, 0.5], ["Zn", "2d", 0, 0.5, 0.5]], "relaxed_in": "r²SCAN", "starting_structure": "a calculated one from the Alexandria database"}, "ground_state": {"method": "r²SCAN", "program": "our DFT code", "energy_above_hull_meV_per_atom": 24, "magnetic_order": "ferromagnetic"}, "notes_on_the_results": {"notes": ["Within 1.5 eV of the Fermi level the density of states, per eV and atom and averaged over about 0.1 eV, is highest (1.79) at −0.90 eV. Within 1.5 eV of the Fermi level it is lowest (0.22) at the upper end of that range."]}, "run_times": {"this_property": ["Our DFT code, r²SCAN single point with density of states (16 atoms, 252 k-points, 1,224-point k-mesh for the density of states, spin-polarised): 82 s on 16 vCPUs (AMD EPYC)."]}}